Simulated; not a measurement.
{"formula": "MoB3", "space_group": "R-3m", "property": "surface energy and work function", "of": {"face": "(0 0 0 1)", "termination": "half a plane of Mo, with 3 B at 1.58 Å beneath it as cut"}, "method": {"name": "r²SCAN on a slab", "program": "dft", "known_error": "In our r²SCAN tests, work functions were 0.2 eV too low on average and up to 0.7 (37 faces of 16 crystals), and five elements' mean surface energies within 21% of measurement; compounds' are untested."}, "notes": ["The surface stress is rough: in our test on one face of a metal, it went from 0.8 to 1.9 N/m with the mesh and the thickness.", "The cut leaves half of one plane on each side, and a face that ends in a whole plane can have very different values.", "The slab is bare and stoichiometric. A learned potential (PET-OMat) chose its cut and starting positions, from which r²SCAN relaxed it. A reconstruction may have been missed, and no other thickness was tried."], "structure": {"cell": {"a": 5.205, "c": 9.353}, "sites": [["Mo", "6c", 0, 0, 0.1647], ["B", "18f", 0.3349, 0, 0]], "relaxed_in": "r²SCAN", "starting_structure": "a calculated one from the Materials Project", "slab": {"atoms": 32, "thickness_A": 12.5, "surface_cell": {"a": 5.2, "b": 5.2, "gamma": 120.0}}}, "values": {"surface_energy_J_per_m2": 3.42, "work_function_eV": 2.6, "tensile_surface_stress_averaged_over_directions_N_per_m": -0.3, "outer_atoms_move_out_from_slab_middle_A": {"Mo": -0.34}}, "ground_state": {"method": "r²SCAN", "program": "dft", "energy_above_hull_meV_per_atom": 2, "magnetic_order": "none"}, "notes_on_the_results": {"notes": ["The cut breaks 51.1 Mo–B (2.33 Å) and 21.3 Mo–Mo (3.01 to 3.08 Å) bonds per nm², for the two new faces together.", "Another cut of this face gives 3.83 J/m², as the mean of its two sides.", "Another cut of this face gives 3.64 J/m²."]}, "run_times": {"this_property": ["The learned potential PET-OMat, first guess at the structure, which DFT may not use (8 atoms): 11 s on 4 vCPUs (AMD EPYC).", "The learned potential PET-OMat, screening and relaxations of candidate slabs, 4 runs (at most 112 atoms): from 32 s (1 face) to 3.4 min (13 faces) on 16 vCPUs, summing to 5.6 min.", "r²SCAN relaxation in a fixed cell, 3 runs (cell with vacuum): from 29 s (32 atoms, 49 k-points, 5 steps) to 1.9 min (32 atoms, 63 k-points, 6 steps) on 4 vCPUs (AMD EPYC), summing to 2.9 min.", "r²SCAN relaxation in a fixed cell, 2 runs (cell with vacuum): 8 s (32 atoms, 49 k-points, 7 steps) and 50 s (64 atoms, 36 k-points, 6 steps) on 16 vCPUs (AMD EPYC).", "r²SCAN single point, 8 runs: from 17 s (8 atoms, 2,541 k-points) to 2.5 min (32 atoms, 143 k-points, cell with vacuum) on 4 vCPUs, summing to 7.5 min.", "r²SCAN single point (64 atoms, 78 k-points, cell with vacuum): 47 s on 16 vCPUs (AMD EPYC).", "r²SCAN relaxation in a fixed cell (32 atoms, 49 k-points, cell with vacuum, 5 steps): 10 s on 16 vCPUs (AMD EPYC).", "r²SCAN single point (32 atoms, 121 k-points, cell with vacuum): 11 s on 16 vCPUs (AMD EPYC).", "Together these used 2.8 vCPU-hours.", "These runs were for 6 cuts of its faces together."]}}